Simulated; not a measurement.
{"formula": "CaMg2N2", "space_group": "P-3m1", "property": "electronic permittivity and Born charges", "method": {"name": "HSE06 perturbation theory, with the ions held, on the structure from r²SCAN", "program": "dft", "known_error": "In our tests of HSE06 on 19 crystals without moments, the electronic permittivity was typically 2% from the measured one, and at worst 35% too low."}, "notes": ["The indices and the reflectance, at normal incidence, hold well below the gap and above the vibrations, and the polarisability is by Clausius and Mossotti's relation. A single permittivity is a mean over directions, and the single index and the reflectance follow from the mean electronic permittivity. The principal indices are listed lowest first, and the birefringence is their spread.", "Tensors have x along a and y in the plane of a and b, and a Born tensor is that of the atom at its site's listed position, with a row for each direction of the field.", "The structure's stability wasn't tested in HSE06.", "The remaining notes are on the crystal's structure and ground state.", "The gap in r²SCAN is typically 20 to 30% too narrow, by our tests."], "values": {"electronic_permittivity": 4.93, "refractive_index": 2.22, "principal_refractive_indices": [2.191, 2.191, 2.281], "birefringence": 0.09, "reflectance_below_the_gap": 0.144, "electronic_polarisability_Å3_per_formula_unit": 8.85, "electronic_permittivity_tensor": [[4.8, 0, 0], [0, 4.8, 0], [0, 0, 5.2]], "born_charges_e": [{"site": "Ca", "mean": 2.22, "tensor": [[2.16, 0, 0], [0, 2.16, 0], [0, 0, 2.32]]}, {"site": "Mg", "mean": 1.71, "tensor": [[1.68, 0, 0], [0, 1.68, 0], [0, 0, 1.77]]}, {"site": "N", "mean": -2.82, "tensor": [[-2.76, 0, 0], [0, -2.76, 0], [0, 0, -2.93]]}]}, "structure": {"cell": {"a": 3.53, "c": 6.055}, "sites": [["Ca", "1a", 0, 0, 0], ["Mg", "2d", "1/3", "2/3", 0.3598], ["N", "2d", "1/3", "2/3", 0.733]], "relaxed_in": "r²SCAN", "starting_structure": "a calculated one from the Materials Project"}, "ground_state": {"method": "r²SCAN", "program": "dft", "energy_above_hull_meV_per_atom": 0, "magnetic_order": "none"}, "run_times": {"this_property": ["HSE06 single point (5 atoms, 75 k-points): 5 s on 16 vCPUs (AMD EPYC).", "HSE06 DFPT permittivity and Born charges with their ground state (5 atoms, 75 k-points, 144-point k-mesh for the field's response in a reduced basis, 32-point k-mesh for the exact exchange in that response): 2.2 min on 16 vCPUs (AMD EPYC).", "Together these used 37 vCPU-minutes."]}}